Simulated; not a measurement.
{"formula": "MnAuCl4", "space_group": "C2/c", "property": "relaxed structure and formation energy", "method": {"name": "r²SCAN+U+rVV10 (U = 1.7 eV on Mn)", "program": "dft", "known_error": "On oxides and halides with a U in our tests, it missed measured formation enthalpies by 0.03 eV per atom and volumes by 2% on average. Its competing phases and elements may have used any of our builds. Put on one zero, their energies agreed within 0.13 meV per atom in nine of ten, but about one magnetic run in fifty ended in another state."}, "notes": ["A learned potential took the relaxation's first steps, and DFT finished it. No distortion of lower symmetry was looked for, except any that an order of spins or orbitals brings, so the crystal may be unstable against one.", "The values with spin–orbit coupling rest on a further run, with no atom moved and the spins started along c. All the others leave it out.", "The hull is built from a list of measured and predicted phases of these elements, in the same method. Most of those were relaxed by a learned potential and then loosely by DFT, which in a few left the potential's cell as it was.", "The energies of the metals with a U, and of O₂, F₂ and Cl₂, each have a shift that is fitted to measured formation enthalpies.", "A label such as Cl1 counts that element's sites, in the structure's order.", "The formation energy is relative to Mn's fitted energy, fcc Au and Cl₂'s fitted energy.", "Our list of phases has no other structure of this formula, so none was compared.", "Its gap is called direct or indirect in the zone of the magnetic cell, which is twice as large as the crystal's primitive cell and folds its bands.", "In our tests on five chlorides and bromides, the gap in r²SCAN with a U was up to 1.5 eV too narrow.", "r²SCAN+U+rVV10 can choose the wrong magnetic order, or give one to a crystal that really has none."], "caution": "Some of these results are doubtful; see the notes after them.", "values": {"formation_energy_eV_per_atom": -0.836, "energy_above_hull_meV_per_atom": 155, "band_gap_eV": 0.18, "gap_is_direct": true, "least_direct_gap_eV": 0.18, "density_g_per_cm3": 3.86, "volume_Å3_per_atom": 28.19, "magnetic_order": "antiferromagnetic", "kind_of_order_is_decided_in_this_method": true, "net_moment_μB_per_formula_unit": 0.0, "formation_energy_with_spin_orbit_eV_per_atom": -0.828, "band_gap_with_spin_orbit_eV": 0.13, "dimensions_of_bonding": 2, "is_polar": false, "nearest_neighbours_Å": {"Au–Cl": 2.26, "Mn–Cl": 2.29}, "neighbours": {"Mn": "6 Cl (2 at 2.29, 2 at 2.46 and 2 at 2.52 Å) [MnCl₆ octahedron, uneven bonds, angles 87 to 95°]", "Au": "2 Cl at 2.26 Å (179° apart)", "Cl1": "2 Mn at 2.29 and 2.52 Å (93° apart)", "Cl2": "1 Au at 2.26 Å and 1 Mn at 2.46 Å (Au–Cl–Mn 108°)"}, "shortest_distances_of_other_pairs_Å": {"Mn–Mn": 3.5, "Mn–Au": 3.81}, "lowest_mixture_of_other_formulas": [{"formula": "AuCl2", "space_group": "P-1", "share_of_atoms": 0.5, "formation_energy_eV_per_atom": -0.347, "structure_is_from": "the Materials Project"}, {"formula": "MnCl2", "space_group": "R-3m", "share_of_atoms": 0.5, "formation_energy_eV_per_atom": -1.635, "structure_is_from": "the Materials Project"}], "energy_above_that_mixture_meV_per_atom": 155}, "structure": {"cell": {"a": 6.762, "b": 16.882, "c": 5.955, "beta": 95.54}, "sites": [["Mn", "4e", 0, 0.0544, 0.25], ["Au", "4e", 0, 0.6587, 0.25], ["Cl", "8f", 0.2083, 0.0485, 0.5761], ["Cl", "8f", 0.1864, 0.16, 0.0795]], "relaxed_in": "r²SCAN+U+rVV10 (U = 1.7 eV on Mn)", "before_relaxation": {"source": "a calculated one from the Alexandria database", "space_group": "C2/c", "cell": {"a": 7.207, "b": 17.361, "c": 6.087, "beta": 96.32}, "sites": [["Mn", "4e", 0, 0.0555, 0.25], ["Au", "4e", 0, 0.6514, 0.25], ["Cl", "8f", 0.1856, 0.0476, 0.5777], ["Cl", "8f", 0.1918, 0.1564, 0.1127]]}}, "notes_on_the_results": {"notes": ["Through its 6 Cl, Mn shares edges with 2 Mn. That count leaves out Au.", "The strongest bonds, judged by their lengths, form layers, and the shortest contact between those is Cl–Cl at 3.32 Å.", "Occupations of the d shells' natural orbitals, out of 1 for each spin, with U = 1.7 eV on Mn: Mn, majority 1.00 × 3, 0.99, 0.69 and minority 0.21, 0.15, 0.05 × 2, 0.04.", "The electrons with a U may settle in several states, and this is the lowest that a search found in this cell.", "Spin–orbit coupling changes the gap by at most a third, and on average narrows the direct gaps by under a third of the least one, so the bands are taken not to be inverted by it."]}, "run_times": {"relaxation_and_ground_state": ["The learned potential PET-OMat, first guess at the structure, which DFT may not use (12 atoms): 9 s on 4 vCPUs (AMD EPYC).", "r²SCAN+U+rVV10 single point, 4 runs (spin-polarised): from 25 s to 31 s (both of those: 12 atoms, 32 k-points) on 4 vCPUs (Intel Xeon), summing to 1.9 min.", "r²SCAN+U+rVV10 single point, 17 runs (spin-polarised, light settings): from 8 s (12 atoms, 90 k-points) to 2.7 min (48 atoms, 48 k-points) on 16 vCPUs, summing to 8.8 min.", "r²SCAN+U+rVV10 search for the lowest filling of the orbitals, 2 runs (spin-polarised, light settings): 44 s (24 atoms, 6 k-points) and 71 s (12 atoms, 12 k-points) on 4 vCPUs (Intel Xeon).", "r²SCAN+U+rVV10 relaxation, 5 runs (spin-polarised): from 47 s (12 atoms, 270 k-points, 2 steps) to 78 s (24 atoms, 144 k-points, 9 steps) on 16 vCPUs, summing to 4.8 min.", "r²SCAN+U+rVV10 single point with band energies, 4 runs (24 atoms, spin-polarised): from 30 s (18 k-points, bands at 12 k-points) to 1.8 min (144 k-points, bands at 81 k-points) on 16 vCPUs (Intel Xeon), summing to 4.7 min.", "r²SCAN+U+rVV10+SOC single point with band energies, 2 runs (24 atoms, 18 k-points): 78 s (bands at 12 k-points) and 1.9 min (with a search for the band edges over many further k-points) on 16 vCPUs (Intel Xeon).", "Together these used 6.0 vCPU-hours."]}}